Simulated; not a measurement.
{"formula": "EuMgNi2Ge2", "space_group": "P-3m1", "property": "electric field gradients and quadrupole couplings", "method": {"name": "r²SCAN", "program": "our DFT code", "known_error": "In our tests on 74 crystals, none a known magnet or with a U, 83 quadrupole couplings lay typically 10% from the measured ones, but small ones can be far off, and in four salts with nearly degenerate d orbitals Fe's Mössbauer splittings were mostly 1.6 to 3 times too large."}, "notes": ["The gradients are for atoms at rest. Vzz is the tensor's principal value of largest size. A coupling is the size of eQVzz/h, for the isotope's tabulated quadrupole moment Q (Stone, IAEA, INDC(NDS)-0833, 2021).", "Spin–orbit coupling is left out, which can move the gradients at and beside Eu. In our tests it moved some heavy elements' by next to nothing, and Bi's in Bi₂Se₃ by over half.", "The gradient at Ni is less sure than the known error says. In our repeats of gradients over 0.3 × 10²¹ V/m² that passed our other checks, our DFT code's and VASP's sizes differed by over a quarter at 17 of 48 sites of Ni and 12 of 44 of Ir, against 4% of all others.", "We haven't compared a gradient at Eu with measurement, so the known error doesn't cover it.", "The gradients are those of the magnetic state, whose order, uneven filling of the orbitals or slight distortion can give a site a gradient or an asymmetry that the structure's symmetry forbids. Where it makes a site's atoms differ, the largest is given. An NQR line leaves out the hyperfine field of that order, which would split it.", "The remaining notes are on the crystal's structure and ground state.", "r²SCAN puts Eu's filled 4f levels too high, which narrows the gap of a compound of divalent Eu or closes it, and its volume can be 5% too small. It also binds trivalent Eu too weakly, by about 0.6 eV for each Eu atom beyond its usual error, in our test against measurement.", "r²SCAN can choose the wrong magnetic order in a metal."], "caution": "Some of these results are doubtful; see the notes after them.", "values": {"sites": {"Eu": {"Vzz_1e21_V_per_m2": -3.37, "asymmetry": 0.04, "isotope": "151Eu", "quadrupole_coupling_size_MHz": 73.7, "highest_NQR_line_MHz": 22.1}, "Mg": {"Vzz_1e21_V_per_m2": 1.55, "asymmetry": 0.01, "Vzz_axis": "along c", "isotope": "25Mg", "quadrupole_coupling_size_MHz": 7.46, "highest_NQR_line_MHz": 2.24}, "Ni": {"Vzz_1e21_V_per_m2": 1.74, "asymmetry": 0.05, "isotope": "61Ni", "quadrupole_coupling_size_MHz": 6.83, "highest_NQR_line_MHz": 3.42}, "Ge": {"Vzz_1e21_V_per_m2": -0.28, "asymmetry": 0.07, "isotope": "73Ge", "quadrupole_coupling_size_MHz": 1.33, "highest_NQR_line_MHz": 0.221}}}, "structure": {"cell": {"a": 4.148, "c": 7.008}, "sites": [["Eu", "1a", 0, 0, 0], ["Mg", "1b", 0, 0, 0.5], ["Ni", "2d", "1/3", "2/3", 0.362], ["Ge", "2d", "1/3", "2/3", 0.7122]], "relaxed_in": "r²SCAN", "starting_structure": "a guess, made by putting other elements into another crystal's structure, and relaxing or resizing it with learned potentials"}, "ground_state": {"method": "r²SCAN", "program": "our DFT code", "energy_above_hull_meV_per_atom": 5, "magnetic_order": "antiferromagnetic"}, "notes_on_the_results": {"notes": ["At Eu, Ni and Ge, a coarser mesh of k-points may change the gradient by up to a quarter, or by 0.04 × 10²¹ V/m² where it is small."]}, "run_times": {"this_property": ["Our DFT code, r²SCAN single point with electric field gradients, 2 runs (12 atoms, spin-polarised): 98 s (432 k-points) and 3.4 min (1,024 k-points) on 16 vCPUs (Intel Xeon)."]}}